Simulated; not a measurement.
{"formula": "Sc3Ti4", "space_group": "P6_3/m", "property": "electric field gradients and quadrupole couplings", "method": {"name": "r²SCAN", "program": "dft", "known_error": "In our tests on 74 crystals, none a known magnet or with a U, 83 quadrupole couplings lay typically 10% from the measured ones, but small ones can be far off, and in four salts with nearly degenerate d orbitals Fe's Mössbauer splittings were mostly 1.6 to 3 times too large."}, "notes": ["The gradients are for atoms at rest. Vzz is the tensor's principal value of largest size. A coupling is the size of eQVzz/h, for the isotope's tabulated quadrupole moment Q (Stone, IAEA, INDC(NDS)-0833, 2021). A site's number counts its element's sites in the structure's order.", "The remaining notes are on the crystal's structure and ground state.", "r²SCAN can give a metal moments that are too large, or that the real one lacks, and can choose the wrong order."], "caution": "Some of these results are doubtful; see the notes after them.", "values": {"sites": {"Sc": {"Vzz_1e21_V_per_m2": 1.93, "asymmetry": 0.97, "Vzz_axis": "along c", "isotope": "45Sc", "quadrupole_coupling_size_MHz": 10.3, "highest_NQR_line_MHz": 1.98}, "Ti1": {"Vzz_1e21_V_per_m2": 2.78, "asymmetry": 0.24, "isotope": "49Ti", "quadrupole_coupling_size_MHz": 16.6, "highest_NQR_line_MHz": 3.53}, "Ti2": {"Vzz_1e21_V_per_m2": -1.13, "asymmetry": 0.52, "isotope": "49Ti", "quadrupole_coupling_size_MHz": 6.72, "highest_NQR_line_MHz": 1.4}}}, "structure": {"cell": {"a": 8.235, "c": 4.859}, "sites": [["Sc", "6h", 0.4603, 0.0907, 0.25], ["Ti", "2c", "1/3", "2/3", 0.25], ["Ti", "6h", 0.0458, 0.8232, 0.25]], "relaxed_in": "r²SCAN", "starting_structure": "a calculated one from the Open Quantum Materials Database"}, "ground_state": {"method": "r²SCAN", "program": "dft", "energy_above_hull_meV_per_atom": 84, "magnetic_order": "antiferromagnetic"}, "notes_on_the_results": {"notes": ["At Ti1 and Ti2, a coarser mesh of k-points may change the gradient by up to a quarter, or by 0.04 × 10²¹ V/m² where it is small.", "The gradients are those of the magnetic state, whose order, uneven filling of the orbitals or slight distortion can give a site a gradient or an asymmetry that the structure's symmetry forbids. Where it makes a site's atoms differ, the largest is given. Vzz runs from +1.85 to +1.93 at Sc and from −1.13 to −0.82 at Ti2. An NQR line leaves out the hyperfine field of that order, which would split it.", "Where the asymmetry is near 1, Vzz's sign and axis say little.", "The remaining notes are on the crystal's structure and ground state.", "In its magnetic order, a distortion strains the crystal by up to 0.5% and shifts atoms by up to 0.02 Å, which is averaged out in the structure that is given."]}, "run_times": {"this_property": ["r²SCAN single point with electric field gradients, 2 runs (28 atoms, spin-polarised): 61 s (100 k-points) and 1.7 min (180 k-points) on 16 vCPUs (AMD EPYC)."]}}